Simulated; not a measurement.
{"formula": "NiPt2", "space_group": "I4_1/amd", "property": "band gap", "method": {"name": "HSE06, without phonons or spin–orbit coupling", "program": "dft", "known_error": "In our tests HSE06 closed several narrow gaps, of up to 0.3 eV, and an optical one of 0.75 eV. A zero can also be false where the real crystal has a lower symmetry."}, "notes": ["The remaining notes are on the crystal's structure and ground state.", "r²SCAN can give a metal moments that are too large, or that the real one lacks, and can choose the wrong order."], "caution": "The crystal's structure or ground state is in some doubt; see the notes after the results.", "structure": {"origin_choice": 2, "cell": {"a": 3.809, "c": 23.081}, "sites": [["Ni", "8e", 0, 0.25, 0.0401], ["Pt", "4a", 0, 0.75, 0.125], ["Pt", "4b", 0, 0.25, 0.375], ["Pt", "8e", 0, 0.25, 0.2103]], "relaxed_in": "r²SCAN", "starting_structure": "a calculated one from the Alexandria database"}, "values": {"band_gap_eV": 0.0}, "ground_state": {"method": "r²SCAN", "program": "dft", "energy_above_hull_meV_per_atom": 45, "band_gap_eV": 0.0, "band_gap_with_spin_orbit_eV": 0.0, "magnetic_order": "ferromagnetic"}, "notes_on_the_results": {"notes": ["Neither spin has a gap at the Fermi level in HSE06.", "The remaining notes are on the crystal's structure and ground state.", "The crystal lies 45 meV per atom above another structure of this formula, one from Alexandria in space group I4/mmm."]}, "run_times": {"this_property": ["HSE06 single point with band energies (12 atoms, 147 k-points, bands at 13 k-points, spin-polarised): 2.5 min on 16 vCPUs (Intel Xeon).", "HSE06 single point (12 atoms, 147 k-points, spin-polarised): 3.6 min on 16 vCPUs (Intel Xeon).", "Together these used 97 vCPU-minutes."]}}